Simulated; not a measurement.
{"formula": "LaZn6", "space_group": "Pnma", "property": "plasma frequency and Fermi velocity", "method": {"name": "r²SCAN", "program": "The DFT code and BoltzTraP2 26.3.1", "known_error": "In our tests on 28 metals, its plasma frequencies missed the measured ones by 13% in the median and were mostly too high, most of all in the magnets Fe and FeSn, at 1.7 and 2.6 times the measured."}, "notes": ["BoltzTraP2 interpolated the bands from 1352 irreducible k-points. The sums over the Fermi surface are at 300 K, without spin–orbit coupling. The plasma frequency is Drude's, unscreened. All electrons are taken to have one mean free path λ, which isn't calculated. Correlations that make electrons heavier are left out."], "structure": {"cell": {"a": 8.834, "b": 5.107, "c": 10.723}, "sites": [["La", "4c", 0.2364, 0.25, 0.058], ["Zn", "4c", 0.0749, 0.25, 0.5221], ["Zn", "4c", 0.1933, 0.25, 0.7475], ["Zn", "4c", 0.3672, 0.25, 0.3567], ["Zn", "4c", 0.4507, 0.25, 0.597], ["Zn", "8d", 0.0699, 0.0098, 0.31]], "relaxed_in": "r²SCAN", "starting_structure": "a calculated one from the Alexandria database"}, "values": {"plasma_frequency_eV": 3.25, "rms_fermi_velocity_1e5_m_per_s": 4.37, "resistivity_times_mean_free_path_1e-16_ohm_m2": 22.3, "lowest_plasma_frequency_eV": 2.87, "highest_plasma_frequency_eV": 3.69, "resistivity_times_mean_free_path_along_best_axis_1e-16_ohm_m2": 17.8, "resistivity_times_mean_free_path_along_worst_axis_1e-16_ohm_m2": 28.1}, "ground_state": {"method": "r²SCAN", "program": "dft", "energy_above_hull_meV_per_atom": 63, "magnetic_order": "none"}, "notes_on_the_results": {"notes": ["The plasma frequency is 3.69 eV along c, 3.13 along a and 2.87 along b, with a root mean square of 3.25. On their own k-mesh, these sums have 0.36 states per eV and atom at the Fermi level.", "The resistivity times λ is 17.8 × 10⁻¹⁶ Ω m² along c, 23.4 along a and 28.1 along b, with a harmonic mean of 22.3."]}, "run_times": {"this_property": ["r²SCAN single point with band energies, 9 runs (28 atoms, 96 k-points): from 31 s (bands at 90 k-points) to 6.2 min (bands at 1,352 k-points) on 16 vCPUs, summing to 19 min.", "BoltzTraP2, band interpolation and Boltzmann transport, 5 runs (28 atoms): from 3 s (10 bands, 216 irreducible k-points) to 15 s (10 bands, 1,352 irreducible k-points) on 4 vCPUs (AMD EPYC), summing to 31 s.", "Together these used 5.0 vCPU-hours."]}}